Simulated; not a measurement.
{"formula": "SrCrVO5", "space_group": "C2/c", "property": "electronic permittivity and Born charges", "method": {"name": "HSE06 perturbation theory, with the ions held, on the structure from r²SCAN+U (U = 1 eV on Cr and 1 eV on V), in its magnetic order", "program": "dft", "known_error": "In our tests of HSE06 on 15 magnetic insulators, beside four in which it gave no value or didn't finish, the electronic permittivity was typically 6% from the measured one, and no crystal's mean error was much over 10%, except in two compounds of Eu, whose values were 20 and 51% too high."}, "notes": ["The indices and the reflectance, at normal incidence, hold well below the gap and above the vibrations, and the polarisability is by Clausius and Mossotti's relation. A single permittivity is a mean over directions, and the single index and the reflectance follow from the mean electronic permittivity. The principal indices are listed lowest first, and the birefringence is their spread.", "Tensors have x along a and y in the plane of a and b, and a Born tensor is that of the atom at its site's listed position, with a row for each direction of the field. An element's sites are numbered in the structure's order.", "The structure's stability wasn't tested in HSE06.", "The remaining notes are on the crystal's structure and ground state.", "In our tests on oxides, the gap in r²SCAN with a U missed measured ones by 0.5 eV on average, and was about as often too wide as too narrow.", "r²SCAN+U can choose the wrong magnetic order, or give one to a crystal that really has none."], "caution": "Some of these results are doubtful; see the notes after them.", "values": {"electronic_permittivity": 4.23, "refractive_index": 2.06, "principal_refractive_indices": [1.981, 2.065, 2.118], "birefringence": 0.137, "reflectance_below_the_gap": 0.119, "electronic_polarisability_Å3_per_formula_unit": 12.7, "electronic_permittivity_tensor": [[3.95, 0, -0.11], [0, 4.26, 0], [-0.11, 0, 4.47]], "born_charges_e": [{"site": "Sr", "mean": 2.61, "tensor": [[2.59, 0, -0.04], [0, 2.92, 0], [-0.19, 0, 2.33]]}, {"site": "Cr", "mean": 4.0, "tensor": [[3.4, 0.57, -0.83], [0.56, 3.74, 0.26], [-0.04, 0.34, 4.86]]}, {"site": "V", "mean": 4.07, "tensor": [[3.81, 0, 0.45], [0, 4.38, 0], [-0.31, 0, 4.02]]}, {"site": "O1", "mean": -2.65, "tensor": [[-1.85, 0, 1.25], [0, -2.13, 0], [1.04, 0, -3.97]]}, {"site": "O2", "mean": -2.05, "tensor": [[-1.89, 0.8, 0.67], [0.96, -2.37, -1.06], [0.71, -1.02, -1.89]]}, {"site": "O3", "mean": -1.97, "tensor": [[-2.08, -1.08, -1.09], [-0.96, -2.09, -0.91], [-0.96, -0.88, -1.73]]}]}, "structure": {"cell": {"a": 6.864, "b": 9.081, "c": 7.202, "beta": 113.58}, "sites": [["Sr", "4e", 0, 0.3234, 0.25], ["Cr", "4a", 0, 0, 0], ["V", "4e", 0, 0.6861, 0.25], ["O", "4e", 0, 0.0634, 0.25], ["O", "8f", 0.0989, 0.2064, 0.61], ["O", "8f", 0.1901, 0.4283, 0.9108]], "relaxed_in": "r²SCAN+U (U = 1 eV on Cr and 1 eV on V)", "starting_structure": "a calculated one from the Alexandria database"}, "ground_state": {"method": "r²SCAN+U", "program": "dft", "energy_above_hull_meV_per_atom": 76, "magnetic_order": "antiferromagnetic"}, "notes_on_the_results": {"notes": ["Where the gap without exact exchange is narrow or closed, as it is here, HSE06's electronic permittivity can be far off."]}, "run_times": {"this_property": ["HSE06 single point (16 atoms, 45 k-points, spin-polarised): 71 s on 16 vCPUs (Intel Xeon).", "HSE06 DFPT permittivity and Born charges with their ground state (16 atoms, 45 k-points, further k-points of its own for the field's response, spin-polarised): 13 min on 32 vCPUs (Intel Xeon).", "Together these used 7.1 vCPU-hours."]}}